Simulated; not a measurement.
{"reaction": "[MoO₃(OH)]⁻ + 2 H₂O + e⁻ ⇌ [MoO(OH)₅]²⁻", "what": "Reduction of Mo(VI) with only water's ligands, at a net charge of −1, to Mo(V), with no proton", "about": "An equilibrium in water at 25 °C and infinite dilution, of the sort that decides what wet etches, cleans and polishes dissolve and keep in solution. A complex here has one central atom, and is given in its lowest form found, with whatever number of bound waters that has. Ions and ligands are crossed to fill series, so many of these species would really precipitate, polymerise or react further, or form too slowly to be seen, and none of that is considered.", "series": ["Reduction of M(VI) with only water's ligands, at a net charge of −1, to M(V), with no proton", "Reduction of Mo(VI) with only water's ligands, at a net charge of q, to Mo(V), with no proton"], "method": {"solvent": "There are two models of the water, both inside a continuum. The fuller one gives each solute 12 explicit outer waters, beyond any that are bound to its centre. The other has no outer waters. The continuum has no hydrogen bonds, and hydrates small or highly charged ions too weakly, so without outer waters a reaction that neutralises charge is often too favourable by many powers of ten.", "structures": "The learned potential OrbMol-v2, with a cheap continuum and corrections from DFT, searched the number of bound waters, the donors, the protons' places, the shape and the conformation. The lowest forms were then relaxed in B3LYP-D4 by PySCF, in C-PCM water with SMD's radii, with def2-SVP on H to F, def2-TZVP on heavier atoms (less the main groups' f functions), and diffuse functions on N, chalcogens and halogens. They were ranked by their free energy in ωB97M-V, the main method, less 8 kJ/mol for each bound water, which is our estimate of its gain from outer waters. The lowest was given outer waters, as were any close second and any likely form with one or two more bound waters, which may last only among outer ones. The lowest of those was then taken, by that method and the potential's vibrations, or by DFT's own where those were in doubt. It's used in every method. The model with no outer waters uses the form from which that cluster was begun, which needn't be its own lowest. Except under its clusters, a species is described below as it is with no outer waters.", "outer_waters": "The learned potential searched about 250 arrangements of the outer waters on that form, and B3LYP-D4 relaxed the whole of the likeliest cluster in which the solute keeps its protons and ligands. Its vibrations are from one-sided differences of DFT's forces, less the potential's estimate of their anharmonic error. A solute X has the chemical potential of X(H₂O)₁₂, less that of (H₂O)₁₂ at a twelfth of the liquid's concentration. One minimum so stands for the liquid's many arrangements. Bound waters may come off as it relaxes, which leaves more than 12 outer ones, and those further ones are subtracted at water's own chemical potential. The solute's conformation isn't searched again among the waters, so it may keep an inner hydrogen bond that they would really open. A free ligand, or an ion with only water's ligands, usually has the mean of two or three independent searches. Any CCSD(T) value with outer waters is ωB97M-V's, plus what CCSD(T) changes in the reaction without them, in which each proton is for this counted as H₃O⁺ less H₂O. There is none if a species has another form among the waters.", "free_energies": "All methods share the terms for nuclear motion: a rigid rotor with B3LYP-D4's unscaled harmonic vibrations, from differences of its forces, with Grimme's free-rotor entropy for modes under about 100 cm⁻¹. Small imaginary wavenumbers, which waters' nearly free turns often give, count as real. The terms include the spin's multiplicity and the symmetry number, which for a complex and its clusters is that of its donors on the nearest ideal polyhedron, halved if it's chiral and its ligand isn't. A linear complex has the whole molecule's, if that is larger. Other forms, conformers and orbital degeneracy aren't counted. Solutes are at 1 mol/L, and water is the pure liquid.", "stand_ins": "So it searched again, with a closed-shell element standing in for the centre, for the forms and outer waters of [MoO₃(OH)]⁻, and for the forms and outer waters of [MoO(OH)₅]²⁻. DFT relaxed both results with the real element, and the second was taken if it was clearly lower or a new form.", "energies": "Final energies are single points by PySCF, in the def2-TZVPD basis with density fitting, in SMD's continuum of water at 25 °C, with SMD18's radii for Br and I and at least 2 Å for each metal. Elements past Kr have def2's scalar-relativistic core potentials, and there is no other relativity, no spin–orbit coupling and no counterpoise correction. The second continuum is C-PCM, with 1.2 times the van der Waals radii (1.32 Å for H, and at least 2.4 Å for metals) and no surface tensions. The values in a vacuum are on the same structures. There most ions with two or more negative charges don't bind their last electrons, which only the basis holds in. Open shells are unrestricted. Several fillings of the centre's open shell were tried where its levels lie close.", "water": "With outer waters, a water molecule's chemical potential is the step from (H₂O)₁₂ to (H₂O)₁₃, by the means of about 16 searches of each. Without them, it's that of one molecule in the continuum, at 55.34 mol/L.", "protons": "With outer waters, the proton's chemical potential is calculated, as the step from (H₂O)₁₂ to H⁺(H₂O)₁₂. Without them it isn't calculated: its hydration free energy is −1112.5 kJ/mol, which Tissandier and colleagues derived from measurements (as given by Kelly, Cramer and Truhlar, J. Phys. Chem. B 111, 408).", "electrons": "The electron is at the standard hydrogen electrode, with H₂ gas at 1 bar calculated in the same method.", "properties": "Charges, spins and Wiberg's bond orders are of ωB97M-V's orbitals in SMD, in intrinsic atomic orbitals that are built on the free atoms' Hartree–Fock orbitals. The frontier levels are that calculation's too, where the lowest empty one is often a diffuse state, and the dipole is about the centre of mass.", "tests": "Of 464 species that were searched again with twice the starts, 13 came out over 14 kJ/mol lower with outer waters, which is 2.5 powers of ten in a constant, and 13 as much higher. The largest fall was 25 kJ/mol. Of 925 searches of outer waters on ions that had several, 1 ended over 25 kJ/mol above their middle one, or the lower of two. Such a stray is left out, but wouldn't be noticed in a complex with a ligand, which nearly always has only one. In 189 reactions with no outer waters, ωB97M-V/def2-QZVPPD was 2.9 kJ/mol from the main method on average (4.2% of their free energies' mean size). In 189 reactions with no outer waters, ωB97M-V by Psi4 was 0.9 kJ/mol from the main method on average (1.3% of their free energies' mean size).", "runs": "The runs below include those on rival forms, whose warnings needn't apply to the forms that are used."}, "results": [{"model": "with 12 outer waters", "equation": "[MoO₃(OH)]⁻ + 2 H₂O + e⁻ ⇌ [MoO(OH)₅]²⁻", "known_error": "Against 76 potentials that were measured, or follow from measured constants, ωB97M-V's values with 12 outer waters were 0.20 V off on average (34% of their mean size), with a mean error of +0.12. The other methods' average misses were: PBE0-D3(BJ) 0.19, r²SCAN-D4 0.31, CCSD(T) 0.08 (on 12). Between like-charged cases that differ only in the ion or the ligand, the 104 changes were off by 35% of their measured mean size, and 96% of the 83 of 0.2 V or more had the right sign. Within one oxidation state, the 46 changes were off by 14% of their measured mean size, and 100% of the 35 of 0.2 V or more had the right sign. The check of ωB97M-V, whose marks were 0.3 V, 50% and 85%, was passed. For the 4 with this case's charges, the mean error was +0.44. For the 47 with only water's ligands, the mean error was +0.14, with a standard deviation of 0.27. Too few have this ion to give an error for those.", "scatter": "Independent searches of one solute's outer waters scatter by about 6 kJ/mol, which here is a standard deviation of about 0.05 in the value.", "standard potential against the hydrogen electrode, in V": {"ωB97M-V": -0.72, "PBE0-D3(BJ)": -1.07, "r²SCAN-D4": -1.18}, "agreement": "The 3 methods agree in sign, and span 0.46, or 64% of ωB97M-V's value. They share the structures and the model of the water, whose errors aren't in that spread."}, {"model": "with no outer waters", "equation": "[MoO₃(OH)]⁻ + 2 H₂O + e⁻ ⇌ [MoO(OH)₅]²⁻", "known_error": "Against 76 potentials that were measured, or follow from measured constants, ωB97M-V's values with no outer waters were 0.47 V off on average (83% of their mean size), with a mean error of +0.43. The other methods' average misses were: PBE0-D3(BJ) 0.36, r²SCAN-D4 0.27, LC-ωPBE-D3(BJ) 0.44, CCSD(T) 0.29 (on 12). Between like-charged cases that differ only in the ion or the ligand, the 104 changes were off by 29% of their measured mean size, and 99% of the 83 of 0.2 V or more had the right sign. Within one oxidation state, the 46 changes were off by 18% of their measured mean size, and 100% of the 35 of 0.2 V or more had the right sign. The check of ωB97M-V, whose marks were 0.3 V, 50% and 85%, was missed. For the 4 with this case's charges, the mean error was +0.18. For the 47 with only water's ligands, the mean error was +0.43, with a standard deviation of 0.37. Too few have this ion to give an error for those.", "standard potential against the hydrogen electrode, in V": {"ωB97M-V": -1.35, "PBE0-D3(BJ)": -1.78, "r²SCAN-D4": -1.89, "LC-ωPBE-D3(BJ)": -1.5}, "agreement": "The 4 methods agree in sign, and span 0.54, or 40% of ωB97M-V's value. They share the structures and the model of the water, whose errors aren't in that spread.", "in_another_continuum": {"ωB97M-V in C-PCM": -1.54}}], "free_energy's_parts_kJ_per_mol, with H₂ as the reductant": {"ωB97M-V energy in a vacuum": 1795.8, "ωB97M-V SMD solvation": -586.7, "the protons' cited hydration": -1112.5, "B3LYP-D4 nuclear motion, with spin and symmetry": 34.0, "total with no outer waters": 130.5, "ωB97M-V change to the model with outer waters": -60.9, "total with 12 outer waters": 69.7}, "species": [{"species": "[MoO₃(OH)]⁻", "spin": "singlet", "coordination_number": 4, "shape": "tetrahedral", "bonds_to_the_centre": [{"donor": "O", "B3LYP-D4_lengths_Å": [1.736, 1.738, 1.738], "ωB97M-V_bond_orders": [1.5, 1.48, 1.48]}, {"donor": "OH", "B3LYP-D4_lengths_Å": [1.916], "ωB97M-V_bond_orders": [0.71]}], "ωB97M-V_charges_e": {"Mo": 1.88, "O, on average": -0.81, "OH": -0.45}, "most_positive_proton": {"on": "O", "ωB97M-V_charge_e": 0.415, "B3LYP-D4_bond_length_Å": 0.972}, "ωB97M-V_levels_eV": {"highest filled": -10.364, "lowest empty": 0.836}, "ωB97M-V_dipole_D": 4.85, "ωB97M-V_SMD_solvation_energy_kJ_per_mol": -283.3, "B3LYP-D4_zero_point_energy_kJ_per_mol": 55.8, "symmetry_number": 3, "searched": {"relaxations by the learned potential": 528, "constitutions ranked by DFT": 25, "forms that DFT began to relax": 13}, "B3LYP-D4_harmonic_wavenumbers_cm⁻¹": "182 224 226 286 312 315 622 722 862 867 946 3765", "B3LYP-D4_atoms_Å": "Mo 0.000 0.000 0.000; O -1.438 0.974 -0.074; O -0.019 -1.342 -1.368; O 1.384 1.037 -0.175; O 0.070 -0.829 1.524; H -0.023 -1.051 -2.295", "its_clusters_with_outer_waters": [{"hydrogen_bonds_given_to_the_outer_waters": 1, "hydrogen_bonds_taken_from_them": 7, "ωB97M-V_charge_on_them_e": -0.24, "B3LYP-D4_bonds_to_the_centre_Å": {"O": [1.742, 1.743, 1.754], "OH": [1.863]}, "ωB97M-V_chemical_potential_less_that_with_no_outer_waters_kJ_per_mol": 3.2}, {"hydrogen_bonds_given_to_the_outer_waters": 1, "hydrogen_bonds_taken_from_them": 6, "ωB97M-V_charge_on_them_e": -0.2, "B3LYP-D4_bonds_to_the_centre_Å": {"O": [1.74, 1.747, 1.747], "OH": [1.873]}, "ωB97M-V_chemical_potential_less_that_with_no_outer_waters_kJ_per_mol": 5.3}, {"hydrogen_bonds_given_to_the_outer_waters": 1, "hydrogen_bonds_taken_from_them": 6, "ωB97M-V_charge_on_them_e": -0.19, "B3LYP-D4_bonds_to_the_centre_Å": {"O": [1.739, 1.747, 1.748], "OH": [1.872]}, "ωB97M-V_chemical_potential_less_that_with_no_outer_waters_kJ_per_mol": 5.3}], "the_first_cluster's_B3LYP-D4_atoms_Å": "Mo 0.000 0.000 0.000; O -1.138 1.270 0.363; O -0.601 -1.012 -1.445; O 1.551 0.700 -0.375; O 0.185 -1.043 1.398; H 0.004 -1.803 -1.692; O 0.356 -4.919 -0.134; H -0.006 -4.487 0.684; H -0.359 -5.486 -0.460; O 0.616 0.184 3.829; H 0.454 -0.321 3.000; H 0.072 0.996 3.702; O 1.525 -3.744 3.929; H 2.067 -3.221 3.297; H 1.229 -3.085 4.600; O 0.582 -1.805 5.706; H 0.553 -1.019 5.105; H 1.226 -1.572 6.391; O -0.242 3.895 -0.150; H -0.942 4.479 0.176; H -0.584 2.990 0.010; O -0.560 -3.640 2.088; H -0.421 -2.706 1.822; H 0.121 -3.776 2.790; O 1.050 -2.952 -1.913; H 1.870 -2.553 -1.531; H 0.801 -3.678 -1.286; O 3.374 0.195 3.328; H 3.488 0.818 2.572; H 2.431 0.304 3.590; O 3.230 -1.637 -0.768; H 2.804 -0.758 -0.774; H 3.185 -1.892 0.182; O 2.709 -2.115 1.955; H 1.802 -1.813 1.726; H 3.076 -1.341 2.450; O -1.003 2.298 3.016; H -1.094 1.973 2.094; H -0.529 3.139 2.928; O 3.589 1.818 1.088; H 3.363 2.746 1.252; H 2.847 1.469 0.542"}, {"species": "[MoO(OH)₅]²⁻", "spin": "doublet", "spins_tried": ["doublet"], "ωB97M-V_⟨S²⟩": 0.756, "coordination_number": 6, "shape": "distorted octahedral", "opposite_each_other": ["O and OH", "OH and OH", "OH and OH"], "bonds_to_the_centre": [{"donor": "O", "B3LYP-D4_lengths_Å": [1.728], "ωB97M-V_bond_orders": [1.7]}, {"donor": "OH", "B3LYP-D4_lengths_Å": [2.009, 2.017, 2.03, 2.089, 2.147], "ωB97M-V_bond_orders": [0.6, 0.59, 0.56, 0.52, 0.41]}], "ωB97M-V_charges_e": {"Mo": 1.79, "OH, on average": -0.62, "O": -0.71}, "ωB97M-V_spin_on_the_centre": 0.97, "most_positive_proton": {"on": "O", "ωB97M-V_charge_e": 0.376, "B3LYP-D4_bond_length_Å": 0.969}, "ωB97M-V_levels_eV": {"highest filled": -7.834, "lowest empty": 0.939}, "ωB97M-V_dipole_D": 4.07, "ωB97M-V_SMD_solvation_energy_kJ_per_mol": -931.7, "B3LYP-D4_zero_point_energy_kJ_per_mol": 173.8, "symmetry_number": 4, "searched": {"relaxations by the learned potential": 528, "constitutions ranked by DFT": 23, "forms that DFT began to relax": 12}, "other_forms": [{"form": "[MoO₂(OH)₃]²⁻", "spin": "doublet", "shape": "trigonal bipyramidal", "donors": {"OH": 3, "O": 2}, "free_energy_above_it_with_no_outer_waters_kJ_per_mol": {"ωB97M-V": -10.0, "PBE0-D3(BJ)": -18.6, "r²SCAN-D4": -11.8, "LC-ωPBE-D3(BJ)": -11.7}}], "B3LYP-D4_harmonic_wavenumbers_cm⁻¹": "125 133 170 195 214 232 242 247 258 281 294 314 320 348 365 441 467 480 539 637 699 727 735 749 882 3779 3781 3784 3805 3816", "B3LYP-D4_atoms_Å": "Mo 0.000 0.000 0.000; O 1.950 0.848 0.295; O -0.548 1.922 0.276; O 1.022 -1.749 0.130; O -1.476 -0.639 -0.631; O 0.570 0.331 -1.982; O -0.262 -0.173 1.984; H 2.647 0.183 0.211; H -0.298 2.493 -0.466; H 1.545 -1.931 -0.665; H 1.443 0.748 -1.956; H 0.067 -1.015 2.335", "forms_compared_with_outer_waters": {"about": "Each is from its own search, and as DFT left it. Their free energies are by ωB97M-V and the learned potential's vibrations, and are unsure by about 10 kJ/mol. ", "forms": [{"form": "[MoO(OH)₅]²⁻", "spin": "doublet", "shape": "octahedral", "donors": {"OH": 5, "O": 1}, "free_energy_kJ_per_mol": 0}, {"form": "[MoO₂(OH)₃]²⁻", "spin": "doublet", "shape": "trigonal bipyramidal", "donors": {"OH": 3, "O": 2}, "free_energy_kJ_per_mol": 6}]}, "its_clusters_with_outer_waters": [{"hydrogen_bonds_given_to_the_outer_waters": 4, "hydrogen_bonds_taken_from_them": 9, "ωB97M-V_charge_on_them_e": -0.71, "B3LYP-D4_bonds_to_the_centre_Å": {"O": [1.709], "OH": [1.996, 2.019, 2.026, 2.058, 2.259]}, "ωB97M-V_chemical_potential_less_that_with_no_outer_waters_kJ_per_mol": -44.6}, {"hydrogen_bonds_given_to_the_outer_waters": 3, "hydrogen_bonds_taken_from_them": 9, "ωB97M-V_charge_on_them_e": -0.72, "B3LYP-D4_bonds_to_the_centre_Å": {"O": [1.708], "OH": [1.984, 2.013, 2.054, 2.104, 2.19]}, "ωB97M-V_chemical_potential_less_that_with_no_outer_waters_kJ_per_mol": -45.9}], "the_first_cluster's_B3LYP-D4_atoms_Å": "Mo 0.000 0.000 0.000; O 2.180 0.568 -0.163; O -0.295 1.942 0.358; O 0.804 -1.857 -0.371; O -1.619 -0.540 0.089; O 0.102 0.414 -1.981; O 0.509 -0.159 1.947; H 2.605 0.273 0.654; H -0.166 2.523 -0.414; H 0.965 -2.005 -1.321; H 0.264 1.355 -2.186; H 0.860 -1.025 2.248; O 0.753 3.234 -2.058; H 1.500 3.356 -1.421; H 0.463 4.124 -2.308; O -1.497 0.271 3.673; H -0.739 0.106 3.045; H -1.075 0.493 4.516; O 1.383 -2.715 2.923; H 2.140 -2.724 2.295; H 0.673 -3.165 2.410; O -1.955 -3.164 -2.367; H -1.983 -2.245 -2.728; H -1.927 -3.732 -3.149; O -2.233 2.545 2.160; H -1.544 2.394 1.465; H -2.076 1.802 2.782; O 2.633 3.096 -0.078; H 3.570 3.233 -0.279; H 2.487 2.082 -0.130; O 1.540 -1.486 -3.272; H 2.425 -1.248 -2.916; H 0.977 -0.750 -2.924; O -2.035 -0.549 -3.268; H -1.832 -0.496 -4.214; H -1.245 -0.145 -2.813; O 3.794 -0.477 -1.952; H 4.257 -1.178 -1.470; H 3.170 -0.069 -1.264; O 3.142 -2.528 0.760; H 3.376 -3.392 0.391; H 2.301 -2.265 0.288; O 2.018 2.001 2.781; H 2.235 2.463 1.952; H 1.484 1.221 2.488; O -0.488 -3.693 1.071; H -0.040 -3.061 0.440; H -0.278 -4.577 0.736"}], "run_times": ["a search by a learned potential (OrbMol-v2, with a cheap continuum), with single points by B3LYP-D4 in C-PCM water in PySCF, 3 runs (3 to 15 atoms): 18 to 112 s each on 8 vCPUs (AMD EPYC).", "relaxation of the likeliest forms by B3LYP-D4 in C-PCM water, in PySCF, 5 runs (3 to 9 atoms): 17 to 194 s each on 4 vCPUs (AMD EPYC).", "a search by a learned potential (OrbMol-v2, with a cheap continuum), with single points and forces by B3LYP-D4 in C-PCM water in PySCF, 2 runs (15 atoms): 166 to 257 s each on 8 vCPUs (AMD EPYC).", "a search by a learned potential (OrbMol-v2, with a cheap continuum and a closed-shell stand-in for the centre), with single points by B3LYP-D4 in C-PCM water in PySCF, 2 runs (15 atoms): 79 to 262 s each on 8 vCPUs (AMD EPYC).", "a search by a learned potential (OrbMol-v2, with a cheap continuum and a closed-shell stand-in for the centre), with single points and forces by B3LYP-D4 in C-PCM water in PySCF, 2 runs (12 to 15 atoms): 181 to 190 s each on 8 vCPUs (AMD EPYC).", "vibrations by B3LYP-D4 in C-PCM water, in PySCF, 4 runs (2 to 9 atoms): 5 to 181 s each on 4 vCPUs (AMD EPYC).", "def2-TZVPD single points in PySCF, in four functionals in SMD water, and in ωB97M-V also in C-PCM and a vacuum, 5 runs (2 to 12 atoms): 5 to 354 s each on 4 vCPUs (AMD EPYC).", "a search for forms with more bound waters by a learned potential (OrbMol-v2, with a cheap continuum), with single points by B3LYP-D4 in C-PCM water in PySCF (12 atoms): 43 s on 8 vCPUs (AMD EPYC).", "a search of outer waters by a learned potential (OrbMol-v2, with a cheap continuum), 7 runs (42 to 48 atoms): 614 to 989 s each on 32 vCPUs (AMD EPYC).", "relaxation with outer waters by B3LYP-D4 in C-PCM water, in PySCF, 14 runs (42 to 48 atoms): 428 to 3,568 s each on 16 vCPUs (AMD EPYC, Intel Xeon).", "a search of outer waters by a learned potential (OrbMol-v2, with a cheap continuum), with a closed-shell stand-in for the centre, 7 runs (42 to 48 atoms): 408 to 1,279 s each on 32 vCPUs (AMD EPYC, Intel Xeon).", "vibrations with outer waters by B3LYP-D4 in C-PCM water, in PySCF, 7 runs (42 to 48 atoms): 1,498 to 2,045 s each on 32 vCPUs (AMD EPYC, Intel Xeon).", "def2-TZVPD single points in PySCF, in three functionals in SMD water, 7 runs (42 to 48 atoms): 581 to 1,448 s each on 16 vCPUs (AMD EPYC, Intel Xeon).", "relaxation of the likeliest forms by B3LYP-D4 in C-PCM water, in PySCF, 2 runs (12 atoms): 545 to 720 s each on 8 vCPUs (AMD EPYC).", "vibrations by B3LYP-D4 in C-PCM water, in PySCF (12 atoms): 157 s on 16 vCPUs (AMD EPYC).", "relaxation by B3LYP-D4 in C-PCM water, in PySCF (2 atoms): 17 s on 4 vCPUs (AMD EPYC)."]}